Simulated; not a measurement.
{"formula": "SbO(PO4)", "space_group": "C2/c", "property": "band gap under pressure", "method": {"name": "r²SCAN, from cells of slightly less and more volume with the shape and atoms relaxed, at 0 K", "program": "dft", "known_error": "In our tests of r²SCAN on nine mostly stiff crystals without moments, the gap's dE/d ln V was on average 1.0 eV from the measured one and its dE/dP 7 meV per GPa, though a soft crystal's error per GPa can be many times that."}, "notes": ["The slopes leave out spin–orbit coupling, which can change them.", "The remaining notes are on the crystal's structure and ground state.", "The gap in r²SCAN is typically 20 to 30% too narrow, by our tests."], "caution": "Some of these results are doubtful; see the notes after them.", "structure": {"cell": {"a": 6.794, "b": 8.089, "c": 7.06, "beta": 115.98}, "sites": [["Sb", "4a", 0, 0, 0], ["P", "4e", 0, 0.3323, 0.25], ["O", "4e", 0, 0.9097, 0.25], ["O", "8f", 0.0903, 0.2234, 0.1271], ["O", "8f", 0.1837, 0.4425, 0.4033]], "relaxed_in": "r²SCAN", "starting_structure": "a measured one from the Crystallography Open Database"}, "values": {"gap_slope_with_pressure_meV_per_GPa": null, "gap_slope_with_log_volume_eV": null, "least_direct_gap_slope_with_log_volume_eV": null, "hydrostatic_bulk_modulus_GPa": 97.7}, "ground_state": {"method": "r²SCAN", "program": "dft", "energy_above_hull_meV_per_atom": 0, "band_gap_eV": 3.7, "band_gap_with_spin_orbit_eV": 3.7, "magnetic_order": "none"}, "notes_on_the_results": {"notes": ["With 2% less and more volume (steps of 0.02 in ln V), and the shape and atoms relaxed, the pressure changes by +1.99 and −1.91 GPa, which is a bulk modulus of 97.7 GPa. Each 1% of volume changes a by 0.48%, b by 0.34% and c by 0.32%, and the angles too.", "The r²SCAN gap changes by +157 meV when squeezed and by −178 meV when stretched. Those make no single slope. The squeezed side alone gives a dE/d ln V of −7.84 eV and the stretched side −8.88, and neither counts as a result.", "The least direct gap changes by +157 meV when squeezed and by −178 meV when stretched. Those make no single slope. The squeezed side alone gives a dE/d ln V of −7.84 eV and the stretched side −8.88, and neither counts as a result.", "The remaining notes are on the crystal's structure and ground state.", "Learned potentials relaxed some other structures of this formula and put them higher, and DFT didn't calculate them, so one may still be lower."]}, "run_times": {"this_property": ["r²SCAN relaxation in a fixed cell, 7 runs (14 atoms, 245 k-points): from 9 s (2 steps) to 58 s (5 steps) on 16 vCPUs, summing to 2.3 min.", "r²SCAN single point with band energies, 3 runs (14 atoms, 63 k-points, bands at 55 k-points): 11 to 12 s each on 4 vCPUs (AMD EPYC), summing to 35 s.", "Together these used 39 vCPU-minutes."]}}